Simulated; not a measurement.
{"formula": "C22H14Br2N2", "space_group": "Pnc2", "property": "band gap", "method": {"name": "HSE06, without phonons or spin–orbit coupling, but for the values that name the coupling", "program": "dft", "known_error": "In our tests on crystals of molecules or rare-gas atoms, HSE06's gap was 2 to 4.6 eV narrower than our G₀W₀'s and 3.8 narrower than one measured band gap, though 0.3 above one edge of absorption."}, "notes": ["Coordinates of k are in the reciprocal axes of the conventional cell."], "values": {"band_gap_eV": 4.12, "gap_type": "indirect", "valence_top_at": "Γ", "conduction_bottom_at": "zone-boundary point k = (0.5, 0, 0)", "least_direct_gap_eV": 4.24, "least_direct_gap_at": "Γ", "band_gap_with_spin_orbit_eV": 4.12}, "structure": {"cell": {"a": 7.677, "b": 11.118, "c": 10.311}, "sites": [["C", "4c", 0.0465, 0.1409, 0], ["C", "4c", 0.0423, 0.6387, 0.2694], ["C", "4c", 0.0602, 0.0522, 0.0967], ["C", "4c", 0.0908, 0.6387, 0.3999], ["C", "4c", 0.1717, 0.232, 0.9977], ["C", "4c", 0.168, 0.6326, 0.1729], ["C", "4c", 0.1976, 0.0636, 0.1841], ["C", "4c", 0.2678, 0.6365, 0.4321], ["C", "4c", 0.3163, 0.1574, 0.1733], ["C", "4c", 0.3436, 0.6284, 0.205], ["C", "4c", 0.393, 0.6319, 0.335], ["H", "4c", 0.0948, 0.1387, 0.744], ["H", "4c", 0.1279, 0.6296, 0.0722], ["H", "4c", 0.1623, 0.1979, 0.4246], ["H", "4c", 0.3073, 0.64, 0.5331], ["H", "4c", 0.4248, 0.1646, 0.2404], ["H", "4c", 0.4425, 0.6245, 0.1301], ["H", "4c", 0.4702, 0.13, 0.8609], ["N", "4c", 0.3035, 0.2406, 0.0809], ["Br", "4c", 0.2342, 0.553, 0.8154]], "relaxed_in": "r²SCAN+rVV10", "starting_structure": "a measured one from the Crystallography Open Database"}, "ground_state": {"method": "r²SCAN+rVV10", "program": "dft", "energy_above_hull_meV_per_atom": 289, "band_gap_eV": 3.37, "magnetic_order": "none"}, "notes_on_the_results": {"notes": ["Spin–orbit coupling doesn't change the gap in r²SCAN on this structure, and so is taken not to change HSE06's."]}, "run_times": {"this_property": ["HSE06 single point with band energies (80 atoms, 8 k-points, bands at 6 k-points): 78 s on 32 vCPUs (Intel Xeon).", "r²SCAN single point, 2 runs (80 atoms): 19 s (12 k-points) and 52 s (54 k-points) on 16 vCPUs (Intel Xeon).", "r²SCAN single point with band energies, 2 runs (80 atoms, 12 k-points): 20 s (bands at 8 k-points) and 44 s (bands at 48 k-points) on 16 vCPUs.", "r²SCAN+SOC single point with band energies (80 atoms, 12 k-points, with a search for the band edges over many further k-points): 7.2 min on 16 vCPUs (Intel Xeon).", "Together these used 3.2 vCPU-hours.", "Of these, the runs added for a study of the band edges with spin–orbit coupling (methods run: r²SCAN, r²SCAN+SOC) used 2.5 vCPU-hours.", "A calculation may also rest on runs that weren't added for it."]}}